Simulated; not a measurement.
{"formula": "Ba2FeV2O9", "space_group": "P2_1/m", "property": "electric field gradients and quadrupole couplings", "method": {"name": "r²SCAN+U (U = 2.5 eV on Fe and 1 eV on V)", "program": "dft", "known_error": "In our tests on 74 crystals, none a known magnet or with a U, 83 quadrupole couplings lay typically 10% from the measured ones, but small ones can be far off, and in four salts with nearly degenerate d orbitals Fe's Mössbauer splittings were mostly 1.6 to 3 times too large."}, "notes": ["The gradients are for atoms at rest. Vzz is the tensor's principal value of largest size. A coupling is the size of eQVzz/h, for the isotope's tabulated quadrupole moment Q (Stone, IAEA, INDC(NDS)-0833, 2021). A site's number counts its element's sites in the structure's order.", "The gradients are those of the magnetic state, whose order, uneven filling of the orbitals or slight distortion can give a site a gradient or an asymmetry that the structure's symmetry forbids. Where it makes a site's atoms differ, the largest is given. An NQR line leaves out the hyperfine field of that order, which would split it.", "The remaining notes are on the crystal's structure and ground state.", "In our tests on oxides, the gap in r²SCAN with a U missed measured ones by 0.5 eV on average, and was about as often too wide as too narrow.", "r²SCAN+U can choose the wrong magnetic order, or give one to a crystal that really has none."], "caution": "Some of these results are doubtful; see the notes after them.", "values": {"sites": {"Ba1": {"Vzz_1e21_V_per_m2": -8.14, "asymmetry": 0.03, "isotope": "137Ba", "quadrupole_coupling_size_MHz": 46.5, "highest_NQR_line_MHz": 23.2}, "Ba2": {"Vzz_1e21_V_per_m2": -11.6, "asymmetry": 0.57, "isotope": "137Ba", "quadrupole_coupling_size_MHz": 66.2, "highest_NQR_line_MHz": 34.8}, "Fe": {"Vzz_1e21_V_per_m2": 2.91, "asymmetry": 0.83}, "V1": {"Vzz_1e21_V_per_m2": -1.59, "asymmetry": 0.12, "Vzz_axis": "along c", "isotope": "51V", "quadrupole_coupling_size_MHz": 1.99, "highest_NQR_line_MHz": 0.427}, "V2": {"Vzz_1e21_V_per_m2": -2.42, "asymmetry": 0.47, "Vzz_axis": "at 44° to its shortest bond (to O)", "isotope": "51V", "quadrupole_coupling_size_MHz": 3.04, "highest_NQR_line_MHz": 0.637}, "O1": {"Vzz_1e21_V_per_m2": -2.06, "asymmetry": 0.13, "isotope": "17O", "quadrupole_coupling_size_MHz": 1.28, "highest_NQR_line_MHz": 0.382}, "O2": {"Vzz_1e21_V_per_m2": -11.4, "asymmetry": 0.29, "isotope": "17O", "quadrupole_coupling_size_MHz": 7.08, "highest_NQR_line_MHz": 2.09}, "O3": {"Vzz_1e21_V_per_m2": -0.94, "asymmetry": 0.75, "isotope": "17O", "quadrupole_coupling_size_MHz": 0.582, "highest_NQR_line_MHz": 0.16}, "O4": {"Vzz_1e21_V_per_m2": -2.14, "asymmetry": 0.19, "isotope": "17O", "quadrupole_coupling_size_MHz": 1.32, "highest_NQR_line_MHz": 0.394}, "O5": {"Vzz_1e21_V_per_m2": -5.22, "asymmetry": 0.45, "isotope": "17O", "quadrupole_coupling_size_MHz": 3.23, "highest_NQR_line_MHz": 0.935}, "O6": {"Vzz_1e21_V_per_m2": 6.44, "asymmetry": 0.33, "isotope": "17O", "quadrupole_coupling_size_MHz": 3.98, "highest_NQR_line_MHz": 1.17}, "O7": {"Vzz_1e21_V_per_m2": -2.05, "asymmetry": 0.49, "isotope": "17O", "quadrupole_coupling_size_MHz": 1.27, "highest_NQR_line_MHz": 0.365}}}, "structure": {"cell": {"a": 8.451, "b": 5.824, "c": 9.323, "beta": 114.34}, "sites": [["Ba", "2e", 0.293, 0.25, 0.4064], ["Ba", "2e", 0.7005, 0.25, 0.2299], ["Fe", "2a", 0, 0, 0], ["V", "2e", 0.5795, 0.25, 0.8054], ["V", "2e", 0.99, 0.25, 0.6851], ["O", "2e", 0.1241, 0.25, 0.5953], ["O", "2e", 0.1433, 0.25, 0.0676], ["O", "2e", 0.4793, 0.25, 0.9261], ["O", "2e", 0.7843, 0.25, 0.5511], ["O", "2e", 0.8125, 0.25, 0.918], ["O", "4f", 0.0252, 0.4995, 0.8008], ["O", "4f", 0.4889, 0.5177, 0.3134]], "relaxed_in": "r²SCAN+U (U = 2.5 eV on Fe and 1 eV on V)", "starting_structure": "a calculated one from the Alexandria database"}, "ground_state": {"method": "r²SCAN+U", "program": "dft", "energy_above_hull_meV_per_atom": 43, "magnetic_order": "ferromagnetic", "kind_of_order_is_decided_in_this_method": false}, "notes_on_the_results": {"notes": ["By Löwdin's projections, V1's d orbitals hold 3.27 electrons, and dxy + dx²−y² − (dxz + dyz)/2 − dz² is −0.10, with z along the axis of Vzz; V2's d orbitals hold 3.27 electrons, and dxy + dx²−y² − (dxz + dyz)/2 − dz² is −0.14, with z along the axis of Vzz. These counts move charge from anions to cations, so they compare only between sites with like neighbours, and to about 0.03 electron. A positive imbalance makes Vzz more positive, but uneven p orbitals, which aren't counted, often outweigh it.", "Where the asymmetry is near 1, Vzz's sign and axis say little.", "The remaining notes are on the crystal's structure and ground state.", "The magnetic order is undecided, since the lowest states are too close to rank with confidence.", "The electrons with a U may settle in several states, and this is the lowest that a search found in this cell."]}, "run_times": {"this_property": ["r²SCAN+U single point with electric field gradients (28 atoms, 96 k-points, spin-polarised): 51 s on 16 vCPUs (AMD EPYC).", "r²SCAN+U single point (28 atoms, 96 k-points, spin-polarised): 63 s on 16 vCPUs (AMD EPYC).", "Together these used 30 vCPU-minutes."]}}